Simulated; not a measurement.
{"formula": "Ba2Ti3O8", "space_group": "C2/m", "property": "band gap under pressure", "method": {"name": "r²SCAN, from cells of slightly less and more volume with the shape and atoms relaxed, at 0 K", "program": "dft", "known_error": "In our tests of r²SCAN on nine mostly stiff crystals without moments, the gap's dE/d ln V was on average 1.0 eV from the measured one and its dE/dP 7 meV per GPa, though a soft crystal's error per GPa can be many times that."}, "notes": ["The remaining notes are on the crystal's structure and ground state.", "In a wide-gap oxide of Ti, V, Nb, Ta, Mo or W, the gap in r²SCAN is typically 0 to 15% below the measured edge of absorption, by our tests."], "caution": "Some of these results are doubtful; see the notes after them.", "values": {"gap_slope_with_pressure_meV_per_GPa": 5.1, "gap_slope_with_log_volume_eV": -0.62, "least_direct_gap_slope_with_log_volume_eV": -0.74, "hydrostatic_bulk_modulus_GPa": 121}, "structure": {"cell": {"a": 12.451, "b": 6.184, "c": 5.179, "beta": 109.71}, "sites": [["Ba", "4i", 0.2776, 0, 0.8266], ["Ti", "2a", 0, 0, 0], ["Ti", "4h", 0, 0.264, 0.5], ["O", "4i", 0.09, 0, 0.3957], ["O", "4i", 0.4026, 0, 0.5192], ["O", "8j", 0.0881, 0.2157, 0.8802]], "relaxed_in": "r²SCAN", "starting_structure": "a calculated one from the Alexandria database"}, "ground_state": {"method": "r²SCAN", "program": "dft", "energy_above_hull_meV_per_atom": 77, "band_gap_eV": 3.09, "magnetic_order": "none"}, "notes_on_the_results": {"notes": ["With 2% less and more volume (steps of 0.02 in ln V), and the shape and atoms relaxed, the pressure changes by +2.53 and −2.32 GPa, which is a bulk modulus of 121 GPa. Each 1% of volume changes a by 0.45%, b by 0.38% and c by 0.23%, and the angles too.", "The r²SCAN gap changes by +11 meV when squeezed and by −14 meV when stretched, so dE/d ln V is −0.62 eV and dE/dP is 5.1 meV per GPa.", "The least direct gap changes by +13 meV when squeezed and by −17 meV when stretched, so its dE/d ln V is −0.74 eV and its dE/dP is 6.1 meV per GPa.", "Its elastic constants didn't settle whether the structure is mechanically stable, and these results are for it with its symmetry kept.", "A slope of under 1 eV in the volume is within the method's error, so even its sign is unsure."]}, "run_times": {"this_property": ["r²SCAN relaxation in a fixed cell, 7 runs (13 atoms, 192 k-points): from 10 s (1 step) to 17 s (5 steps) on 16 vCPUs (AMD EPYC), summing to 92 s.", "r²SCAN single point with band energies, 3 runs (13 atoms, 48 k-points, bands at 66 k-points): 13 to 18 s each on 4 vCPUs (AMD EPYC), summing to 46 s.", "Together these used 28 vCPU-minutes."]}}